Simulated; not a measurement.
{"formula": "CaAu2Si2", "space_group": "I4/mmm", "property": "plasma frequency and Fermi velocity", "method": {"name": "r²SCAN", "program": "The DFT code and BoltzTraP2 26.3.1", "known_error": "In our tests on 28 metals, its plasma frequencies missed the measured ones by 13% in the median and were mostly too high, most of all in the magnets Fe and FeSn, at 1.7 and 2.6 times the measured."}, "notes": ["BoltzTraP2 interpolated the bands from 180 irreducible k-points. The sums over the Fermi surface are at 300 K, without spin–orbit coupling. The plasma frequency is Drude's, unscreened. All electrons are taken to have one mean free path λ, which isn't calculated. Correlations that make electrons heavier are left out."], "structure": {"cell": {"a": 4.339, "c": 10.019}, "sites": [["Ca", "2a", 0, 0, 0], ["Au", "4d", 0, 0.5, 0.25], ["Si", "4e", 0, 0, 0.3846]], "relaxed_in": "r²SCAN", "starting_structure": "a calculated one from the Materials Project"}, "values": {"plasma_frequency_eV": 5.7, "rms_fermi_velocity_1e5_m_per_s": 9.62, "resistivity_times_mean_free_path_1e-16_ohm_m2": 14.9, "lowest_plasma_frequency_eV": 5.47, "highest_plasma_frequency_eV": 6.13, "resistivity_times_mean_free_path_along_best_axis_1e-16_ohm_m2": 13.1, "resistivity_times_mean_free_path_along_worst_axis_1e-16_ohm_m2": 16.1}, "ground_state": {"method": "r²SCAN", "program": "dft", "energy_above_hull_meV_per_atom": 0, "magnetic_order": "none"}, "notes_on_the_results": {"notes": ["The plasma frequency is 5.47 eV in the ab plane and 6.13 along c, with a root mean square of 5.70.", "The resistivity times λ is 16.1 × 10⁻¹⁶ Ω m² in the ab plane and 13.1 along c, with a harmonic mean of 14.9."]}, "run_times": {"this_property": ["r²SCAN single point with band energies, 3 runs (5 atoms, 512 k-points): from 4 s (bands at 89 k-points) to 9 s (bands at 320 k-points) on 4 vCPUs (AMD EPYC), summing to 19 s.", "BoltzTraP2, band interpolation and Boltzmann transport, 2 runs (5 atoms, 3 bands): 4 s (89 irreducible k-points) and 5 s (180 irreducible k-points) on 4 vCPUs (AMD EPYC).", "Together these used 1.9 vCPU-minutes."]}}